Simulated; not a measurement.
{"formula": "In2O3", "space_group": "Ia-3", "property": "a dopant's or impurity's charge states, levels and formation energy", "of": {"defect": "Se on O's site"}, "series": ["Guests on O's site in In2O3 (Ia-3)", "Se on O's site in different crystals"], "results": {"r²SCAN": {"method": {"name": "r²SCAN supercell at one k-point, searched from several starting structures in PBEsol, corrected for its size, and set against HSE06's band edges, with the energies of the states that are stable or nearly so from a larger supercell of 160 atoms", "program": "VASP 6.6.1 for the supercells and the alignment of the band edges, and our DFT code for the host's permittivities, gap in HSE06 and competing phases, with our own scripts for the search, the relaxations and the size correction", "known_error": "As it's run here, against 16 measured levels of s and p elements on a site (12 in Si or Ge), this method was 0.09 eV off on average, or 7% of the gap (34% at worst), where guessing mid-gap is 31% off. That passed our mark. It gave no value for 2 more. The tests of the method as it's run here weren't blind: the calculation, and our rules for which values count, were refined after results on those cases had been seen, though nothing was fitted to them. Formation energies were checked only for 8 interstitial 3d metals in Si, and were 0.43 eV (16%) from measured ones on average, and mostly too low.", "formation_energies": "They are VASP's, all lowered by 0.20 eV, which is our DFT code's difference from it on single points at a charge of +2, each with its own elements. That is because VASP's PAW files here are lighter. At a charge of +6 the shifted energy still lies about 0.21 eV above our DFT code's."}, "values": {"host_band_gap_in_HSE06_eV": 2.6, "stable_charges": [6, 4, 2, 0], "further_charges_may_be_stable": true, "transition_levels": [{"charges": "+6/+4", "above_valence_band_eV": 0.44, "below_conduction_band_eV": 2.16}, {"charges": "+4/+2", "above_valence_band_eV": 1.09, "below_conduction_band_eV": 1.51}, {"charges": "+2/0", "above_valence_band_eV": 1.65, "below_conduction_band_eV": 0.95}], "formation_energy_with_fermi_level_at_valence_band_top_eV": {"+6": -3.92, "+5": -3.25, "+4": -3.03, "+2": -0.85, "+1": 0.96, "0": 2.46}, "formation_energy_with_fermi_level_in_mid_gap_eV": 1.76, "growth_for_these_energies": {"favours_the_defect": "most", "chemical_potentials_from_elements_at_0_K_eV": {"Se": 0.0, "O": -1.94}, "in_equilibrium_with": ["solid In₂Se₃ from the Materials Project"]}, "capture_of_a_carrier": {"charge_before": 0, "captures": "hole", "zero_phonon_line_eV": 1.49, "relaxation_energy_eV": 0.7, "mean_phonon_energy_meV": null, "huang_rhys_factor": null, "classical_barrier_to_nonradiative_capture_eV": 0.23, "emission_peak_if_radiative_eV": 0.79, "emission_width_at_300_K_eV": null}}, "bader_charges": {"method": "Bader's partition of r²SCAN's density in our DFT code, on VASP's structures and spins, in units of e. They are usually much smaller than formal charges.", "by_the_cell's_charge": {"+6": {"guest": 2.04, "atom_that_it_replaces": -1.3, "nearest_neighbours": [{"element": "O", "count": 3, "mean_charge": -1.15, "in_the_perfect_crystal": -1.3}]}, "+4": {"guest": 0.95, "atom_that_it_replaces": -1.3, "nearest_neighbours": [{"element": "O", "count": 2, "mean_charge": -1.13, "in_the_perfect_crystal": -1.3}]}, "+2": {"guest": -0.08, "atom_that_it_replaces": -1.3, "nearest_neighbours": [{"element": "O", "count": 1, "mean_charge": -1.12, "in_the_perfect_crystal": -1.3}]}, "0": {"guest": -0.83, "atom_that_it_replaces": -1.3, "nearest_neighbours": [{"element": "In", "count": 4, "mean_charge": 1.84, "in_the_perfect_crystal": 1.96}, {"element": "O", "count": 2, "mean_charge": -1.3, "in_the_perfect_crystal": -1.3}]}}}, "second_code": {"method": "Our DFT code repeated the stable states in r²SCAN as single points on VASP's structures and spins, with its own PAW files and its own energies of the elements. It then searched each for a lower electronic state, with the spin free and the atoms held. The structures, the band edges, any change in a larger supercell and any hydrogen-like estimate are taken from the first calculation, so those aren't checked.", "levels_above_valence_band": {"(+6/+4)": {"VASP_eV": 0.44, "dft_eV": 0.51, "difference_as_percent_of_the_gap": 2.6}, "(+4/+2)": {"VASP_eV": 1.09, "dft_eV": 1.13, "difference_as_percent_of_the_gap": 1.3}, "(+2/0)": {"VASP_eV": 1.65, "dft_eV": 1.68, "difference_as_percent_of_the_gap": 1.1}}, "formation_energy_from_the_elements_in_mid_gap": {"VASP_eV": 3.9, "dft_eV": 3.69, "difference_as_percent": -5.3}, "search_by_charge": {"+6": "It found no state more than 0.05 eV lower.", "+4": "It found no state more than 0.05 eV lower.", "+2": "It found no state more than 0.05 eV lower.", "0": "It found no state more than 0.05 eV lower."}}, "g0w0": {"method": "Our DFT code ran G₀W₀ from r²SCAN, without spin–orbit coupling, on the host's own cell, with a k-mesh of 2×2×2, and on the defect's closed shells, with the supercell's 80 sites and one k-point. A closed shell's quasiparticle gives the level with the atoms held, and our own code corrects that for the cell's size, taking its charge as a point. VASP's energy of the relaxation that follows is added where an electron leaves, and subtracted where one arrives. A level that takes several electrons at once is the mean of its steps. These levels weren't converged in the cell's size or checked against measurements, and a d or f level can depend strongly on the functional from which G₀W₀ starts.", "host's_gap_eV": 2.88, "levels": {"(+2/0)": {"r²SCAN's_level_as_percent_of_HSE06's_gap": 63, "no_value_in_G₀W₀": "Some of the charge went to a band."}}}}, "HSE06": {"method": {"name": "HSE06 supercell at one k-point, with the atoms relaxed from where r²SCAN left them after a search in PBEsol, and corrected for its size, with r²SCAN's changes of energy in a larger supercell of 160 atoms", "program": "Our DFT code, after the semilocal runs in VASP 6.6.1, with our own scripts for the search, the relaxations and the size correction", "known_error": "As it's run here, against 18 measured levels of s and p elements on a site (13 in Si or Ge), this method was 0.08 eV off on average, or 9% of the gap (36% at worst), and mostly too high, where guessing mid-gap is 32% off. That passed our mark. The tests of the method as it's run here weren't blind: the calculation, and our rules for which values count, were refined after results on those cases had been seen, though nothing was fitted to them."}, "values": {"host_band_gap_eV": 2.61, "stable_charges": [6, 4, 2, 0], "further_charges_may_be_stable": true, "transition_levels": [{"charges": "+6/+4", "above_valence_band_eV": 0.6, "below_conduction_band_eV": 2.0}, {"charges": "+4/+2", "above_valence_band_eV": 1.13, "below_conduction_band_eV": 1.48}, {"charges": "+2/0", "above_valence_band_eV": 1.68, "below_conduction_band_eV": 0.93}]}}, "DD-RSH-CAM": {"method": {"name": "DD-RSH-CAM supercell at one k-point, with the atoms relaxed from where r²SCAN left them after a search in PBEsol, and corrected for its size, with r²SCAN's changes of energy in a larger supercell of 160 atoms", "program": "Our DFT code, after the semilocal runs in VASP 6.6.1, with our own scripts for the search, the relaxations and the size correction", "known_error": "As it's run here, against 16 measured levels of s and p elements on a site (13 in Si or Ge), this method was 0.10 eV off on average, or 10% of the gap (42% at worst), and mostly too high, where guessing mid-gap is 31% off. That passed our mark. It gave no value for 2 more. The tests of the method as it's run here weren't blind: the calculation, and our rules for which values count, were refined after results on those cases had been seen, though nothing was fitted to them."}, "values": {"host_band_gap_eV": 3.68, "stable_charges": [6, 4, 2, 0], "further_charges_may_be_stable": true, "transition_levels": [{"charges": "+6/+4", "above_valence_band_eV": 1.51, "below_conduction_band_eV": 2.17}, {"charges": "+4/+2", "above_valence_band_eV": 1.92, "below_conduction_band_eV": 1.75}, {"charges": "+2/0", "above_valence_band_eV": 2.49, "below_conduction_band_eV": 1.18}]}}}, "agreement": "The functionals r²SCAN, HSE06 and DD-RSH-CAM agree that this defect can turn positive (a donor level), and that it is stable at a charge of +6, +4, +2 and 0. A level counts here however deep it is, and needn't dope the crystal. Further charges may be stable in each. Of the levels that can be compared, (+6/+4) differs most: r²SCAN, HSE06 and DD-RSH-CAM put it 17%, 23% and 41% of the way up their gaps, and differ by 24% of the gap. These results aren't independent: the hybrids start from r²SCAN's structures and spins, or from each other's, and try no other charge, and r²SCAN takes HSE06's band edges.", "formation_energy_from_the_elements_in_mid_gap": {"about": "The guest comes from its element at 0 K, and any atom that it replaces returns to its own, so no compound limits their chemical potentials. The Fermi level is in the middle of HSE06's gap, and each method has its own lowest charge there. The elements have r²SCAN's structures and magnetic orders in each method, but for weak moments and moves worth under 0.05 eV, and any change that r²SCAN found in a larger supercell is added in each. Unless it's noted otherwise, the r²SCAN and rev-vdW-DF2 values are VASP's, shifted by our DFT code's difference from it on single points in r²SCAN. The HSE06 value comes from the same code and supercells as its levels, with no dispersion forces. The rev-vdW-DF2 value comes from single points in VASP on r²SCAN's structures and spins, at each charge within 0.5 eV of the lowest in r²SCAN. HSE06's and rev-vdW-DF2's formation energies haven't been checked against measurements. The shift of VASP's values is 0.20 eV downwards.", "r²SCAN": {"program": "VASP, shifted towards our DFT code", "charge": 2, "energy_eV": 3.69}, "HSE06": {"program": "our DFT code", "charge": 2, "energy_eV": 3.39, "by_charge_with_fermi_level_at_valence_band_top_eV": {"+6": -2.67, "+4": -1.47, "+2": 0.79, "0": 4.14}}, "rev-vdW-DF2": {"program": "VASP, shifted towards our DFT code", "charge": 2, "energy_eV": 3.68}, "agreement": {"on_the_sign": "they agree", "spread_eV": 0.3, "spread_as_percent_of_the_mean_size": 8}}, "explaining_quantities": {"about": "These are for the first supercell, and the charges that came out stable, except those whose energy is only an estimate. Each functional relaxes from the last one's structure, and stops once it's predicted to gain under 8 meV more (16 in r²SCAN, after its first step), so distances may be a few hundredths of an Å off its own minimum, or still the last one's. One k-point can split bonds that should be equal, by as much as 6% for a soft centre in a narrow gap, and so a splitting of that size doesn't show a real distortion. A guest's move off its site may be false too. Orbitals are Kohn–Sham ones at the supercell's one k-point, which misses the band edges, and count from that functional's own valence-band top with no correction for the cell's charge, so they aren't transition levels. The nearest atoms needn't all be bonded.", "host_band_edges_on_r²SCAN's_structure_with_the_mean_potentials_aligned": {"r²SCAN": {"valence_band_top_eV": 0.0, "conduction_band_bottom_eV": 1.66}, "HSE06": {"valence_band_top_eV": -0.75, "conduction_band_bottom_eV": 1.85}}, "host_static_permittivity_in_r²SCAN_principal_values": [10.5, 10.5, 10.5], "r²SCAN": {"moments_and_shares": "within VASP's atomic spheres", "nearest_atoms_of_the_replaced_atom_Å": {"In": [2.14, 2.18, 2.21, 2.23]}, "by_charge": {"+6": {"nearest_atoms_Å": {"O": [1.72, 1.73, 1.74, 2.74]}, "guest_off_its_site_Å": 1.97, "largest_move_of_a_host_atom_Å": 1.83, "the_cell's_moment_μB": 0, "highest_filled_orbital": {"eV": -0.03, "percent_on_the_guest": 0}, "lowest_empty_orbital": {"eV": 2.22, "percent_on_the_guest": 2}}, "+4": {"nearest_atoms_Å": {"O": [1.78, 1.79, 2.89], "In": [2.65]}, "guest_off_its_site_Å": 1.81, "largest_move_of_a_host_atom_Å": 1.63, "the_cell's_moment_μB": 0, "highest_filled_orbital": {"eV": 0.49, "percent_on_the_guest": 36}, "lowest_empty_orbital": {"eV": 2.28, "percent_on_the_guest": 3}}, "+2": {"nearest_atoms_Å": {"O": [1.86], "In": [2.44, 2.68, 2.69]}, "guest_off_its_site_Å": 0.92, "largest_move_of_a_host_atom_Å": 0.66, "the_cell's_moment_μB": 0, "highest_filled_orbital": {"eV": 0.16, "percent_on_the_guest": 26}, "lowest_empty_orbital": {"eV": 2.54, "percent_on_the_guest": 11}}, "0": {"nearest_atoms_Å": {"In": [2.41, 2.48, 2.49, 2.56], "O": [2.81, 2.93]}, "guest_off_its_site_Å": 0.31, "largest_move_of_a_host_atom_Å": 0.39, "the_cell's_moment_μB": 0, "highest_filled_orbital": {"eV": 0.69, "percent_on_the_guest": 29}, "lowest_empty_orbital": {"eV": 2.67, "percent_on_the_guest": 2}}}}, "HSE06": {"moments_and_shares": "Hirshfeld's and Voronoi's, in our DFT code", "nearest_atoms_of_the_replaced_atom_Å": {"In": [2.14, 2.18, 2.21, 2.23]}, "by_charge": {"+6": {"nearest_atoms_Å": {"O": [1.69, 1.7, 1.71, 2.77]}, "guest_off_its_site_Å": 1.99, "largest_move_of_a_host_atom_Å": 1.78, "the_cell's_moment_μB": 0, "highest_filled_orbital": {"eV": -0.04, "percent_on_the_guest": 0}, "lowest_empty_orbital": {"eV": 3.22, "percent_on_the_guest": 2}}, "+4": {"nearest_atoms_Å": {"O": [1.75, 1.76, 2.92], "In": [2.64]}, "guest_off_its_site_Å": 1.85, "largest_move_of_a_host_atom_Å": 1.57, "the_cell's_moment_μB": 0, "highest_filled_orbital": {"eV": 0.75, "percent_on_the_guest": 40}, "lowest_empty_orbital": {"eV": 3.27, "percent_on_the_guest": 3}}, "+2": {"nearest_atoms_Å": {"O": [1.8], "In": [2.43, 2.68, 2.69]}, "guest_off_its_site_Å": 0.95, "largest_move_of_a_host_atom_Å": 0.67, "the_cell's_moment_μB": 0, "highest_filled_orbital": {"eV": 0.32, "percent_on_the_guest": 35}, "lowest_empty_orbital": {"eV": 3.51, "percent_on_the_guest": 1}}, "0": {"nearest_atoms_Å": {"In": [2.41, 2.48, 2.5, 2.56], "O": [2.82, 2.93]}, "guest_off_its_site_Å": 0.29, "largest_move_of_a_host_atom_Å": 0.39, "the_cell's_moment_μB": 0, "highest_filled_orbital": {"eV": 0.86, "percent_on_the_guest": 36}, "lowest_empty_orbital": {"eV": 3.62, "percent_on_the_guest": 1}}}}, "DD-RSH-CAM": {"moments_and_shares": "Hirshfeld's and Voronoi's, in our DFT code", "nearest_atoms_of_the_replaced_atom_Å": {"In": [2.14, 2.18, 2.21, 2.22]}, "by_charge": {"+6": {"nearest_atoms_Å": {"O": [1.66, 1.68, 1.68, 2.78]}, "guest_off_its_site_Å": 2.03, "largest_move_of_a_host_atom_Å": 1.74, "the_cell's_moment_μB": 0, "highest_filled_orbital": {"eV": -0.04, "percent_on_the_guest": 0}, "lowest_empty_orbital": {"eV": 4.33, "percent_on_the_guest": 1}}, "+4": {"nearest_atoms_Å": {"O": [1.73, 1.73, 2.96], "In": [2.63]}, "guest_off_its_site_Å": 1.86, "largest_move_of_a_host_atom_Å": 1.54, "the_cell's_moment_μB": 0, "highest_filled_orbital": {"eV": 1.0, "percent_on_the_guest": 43}, "lowest_empty_orbital": {"eV": 4.38, "percent_on_the_guest": 2}}, "+2": {"nearest_atoms_Å": {"O": [1.78], "In": [2.45, 2.69, 2.7]}, "guest_off_its_site_Å": 0.98, "largest_move_of_a_host_atom_Å": 0.7, "the_cell's_moment_μB": 0, "highest_filled_orbital": {"eV": 0.54, "percent_on_the_guest": 43}, "lowest_empty_orbital": {"eV": 4.62, "percent_on_the_guest": 1}}, "0": {"nearest_atoms_Å": {"In": [2.41, 2.48, 2.5, 2.57], "O": [2.84, 2.94]}, "guest_off_its_site_Å": 0.29, "largest_move_of_a_host_atom_Å": 0.39, "the_cell's_moment_μB": 0, "highest_filled_orbital": {"eV": 1.03, "percent_on_the_guest": 40}, "lowest_empty_orbital": {"eV": 4.73, "percent_on_the_guest": 1}}}}}, "structure": {"host": {"relaxed_in": "r²SCAN", "relaxed_by": "our DFT code", "cell": {"a": 10.157}, "sites": [["In", "8a", 0, 0, 0], ["In", "24d", 0.2839, 0, 0.25], ["O", "48e", 0.0954, 0.1401, 0.6322]], "starting_structure": "a measured one from the Crystallography Open Database"}, "defect_in_r²SCAN": {"supercell_vectors_Å": [[0.0, 0.0, -10.157], [0.0, 10.157, 0.0], [10.157, 0.0, 0.0]], "the_16_nearest_atoms_from_the_guest_by_charge_Å": {"+6": [["O", -0.86, -1.2, 0.88], ["O", -1.0, 0.54, -1.3], ["O", -0.18, 1.54, 0.79], ["O", 2.0, 0.43, -1.82], ["O", -0.38, -2.1, -1.76], ["In", 1.69, -1.68, -1.45], ["O", 2.01, -2.06, 0.64], ["In", -2.15, 2.21, -0.45], ["In", -2.45, -0.58, 2.21], ["O", -3.23, 0.7, 0.56], ["In", 0.53, 1.82, 2.77], ["In", 0.64, 1.96, -2.66], ["O", -0.8, 0.24, 3.38], ["In", -2.0, -2.85, -0.44], ["In", -1.69, -0.77, -3.02], ["In", 2.87, -0.78, 2.2]], "+4": [["O", -0.9, -1.36, 0.71], ["O", -0.95, 0.65, -1.36], ["In", 1.47, -1.54, -1.58], ["O", 2.0, -2.04, 0.44], ["O", 1.96, 0.49, -2.12], ["O", -0.52, -2.11, -2.08], ["In", 0.38, 1.97, 2.31], ["O", -0.41, 3.06, 0.69], ["In", -2.11, 2.34, -0.6], ["O", -0.88, 0.34, 3.07], ["In", -2.51, -0.56, 1.95], ["O", -3.25, 0.75, 0.33], ["In", 2.8, -0.73, 1.96], ["In", 0.54, 1.98, -2.87], ["In", -2.08, -2.82, -0.68], ["In", 0.6, -3.23, 1.62]], "+2": [["O", -1.31, 1.31, -0.01], ["In", -0.46, 0.36, 2.37], ["In", 2.28, 0.18, -1.41], ["In", -0.51, -2.29, -1.32], ["O", 0.99, 1.64, -2.27], ["O", 0.92, -1.19, -2.59], ["O", -1.92, -0.87, -2.24], ["In", 1.81, -2.27, 1.44], ["In", -0.46, 2.99, -1.3], ["O", 3.09, -1.14, 0.2], ["O", 1.07, -0.94, 3.0], ["O", 0.9, 1.99, 2.57], ["In", -3.08, 0.64, -1.3], ["O", -1.84, -1.27, 2.57], ["In", -0.46, 0.36, -3.43], ["O", 0.95, -3.41, -0.19]], "0": [["In", -0.94, 1.02, 1.97], ["In", -0.81, -1.85, -1.43], ["In", 1.94, 0.6, -1.44], ["In", 1.42, -1.68, 1.31], ["O", -1.86, 2.09, 0.2], ["O", 0.57, -0.73, -2.78], ["O", 0.6, -0.32, 2.97], ["O", 2.98, -0.71, 0.15], ["O", 0.62, -3.06, -0.3], ["O", 0.65, 2.09, -2.27], ["O", -2.26, -0.37, -2.27], ["O", -2.2, -0.69, 2.49], ["O", -2.16, -2.66, 0.15], ["O", 2.89, 2.09, -0.29], ["O", 0.52, 2.52, 2.51], ["In", -0.81, 0.85, -3.44]]}}}, "notes": {"on all the methods": ["Charges from +6 to −2 were calculated, in a supercell of 80 atoms whose images lie 10.2 Å apart. There, at one mean-value k-point, away from Γ, VASP relaxed 130 defect structures with PBEsol, and then, with r²SCAN, the best at each charge that the defect held. A relaxation stops, often at its first step in the second functional, once it is predicted to gain under 4 meV more in the first or 8 meV in the second (16 after its first step), and that gain is counted. One that runs out of steps may have up to 50 meV left. The size correction (after Kumagai and Oba) uses a static permittivity of 10.5. Of the structures in PBEsol, 48 began from random distortions, at charges of +6, +5, +4, +2, +1 and 0. Where PBEsol left other forms near the best there, the lowest few were relaxed in r²SCAN too. Last, ten in PBEsol began from the best structure of a nearby charge. That stage, with its finds carried to nearby charges, lowered the first supercell's own state by 0.35 eV at +6. Since the first supercell's size can decide between close structures, one more of them, at a charge of +6, was relaxed in r²SCAN in a larger one too. No clearly lower state came of that.", "No charge more positive than +6 was calculated, though it may reach one, so a level may be missing, and the formation energy too high.", "At a charge of +6 it has moved so far that it is really an interstitial beside a vacancy.", "An electron that might trap itself beside it wasn't sought.", "Only the nearest neighbours are listed, so longer bonds may be left out.", "Every value leaves out spin–orbit coupling, which in r²SCAN hardly changes the host's gap.", "The host was relaxed with its symmetry kept. On a coarser k-mesh that both codes took, VASP's gap with the supercell's PAW files differs from our DFT code's in HSE06 by +0.003 eV (+0.1%), and in DD-RSH-CAM by −0.003 eV (−0.1%).", "DD-RSH-CAM's share of exact exchange comes from the electronic permittivity in r²SCAN, and wasn't made self-consistent. Fitted to the screening in the random-phase approximation on r²SCAN's bands, its inverse range is 1.40 Å⁻¹.", "The search can still miss a lower structure. In 91 settled defects of a random sample, twelve further random starting structures at each charge that they held lowered the least energy at some Fermi level by over 0.1 eV in 11, in r²SCAN's first supercell. The median of those falls was 0.4 eV (17% of the gap), and the largest 1.9 eV. Counting unstable charges too, 27 of 424 states fell by over 0.1 eV. This record's values include no such further random structures.", "At a charge of +6, the stage with random starts replaced the search's earlier state, for a gain of under 0.5 eV. That earlier state may not have gone on to any larger supercell or hybrid, where it could be the lower. ", "To scale any error here, 0.1 eV is 3.8% of this crystal's gap in HSE06. The tests and other runs of ours that the methods' notes cite mostly used earlier builds of the programs."], "on r²SCAN": ["Aligned by the mean electrostatic potential, HSE06's valence-band top lies 0.75 eV below r²SCAN's, and its conduction-band bottom 0.19 eV above r²SCAN's, whose gap is 1.66 eV with the supercell's settings. Unless it is said below, a deep level stays put while those edges move, so its depth changes by that edge's shift.", "With r²SCAN, VASP also relaxed the states that are stable or nearly so in a larger supercell, of 160 atoms whose images lie 14.4 Å apart, and corrected them likewise. That changed their energies by +0.22 eV at +6, +0.01 eV at +5, +0.04 eV at +4, +0.09 eV at +3, +0.06 eV at +2, −0.01 eV at +1, +0.11 eV at +1 with the hole trapped and −0.07 eV at 0. The results include those changes, while the structures and the relaxation that follows a capture are the first cell's. Any other charge takes the change of the nearest one that was repeated without a trapped carrier. Counting from the valence-band top, the first cell alone gave (+6/+4) at 0.53 eV; (+4/+2) at 1.09 eV; (+2/0) at 1.72 eV.", "The level (+6/+4) takes more than one electron at once (negative U), and there the charge +5 lies 0.22 eV higher. The level (+4/+2) takes more than one electron at once (negative U), and there the charge +3 lies 1.28 eV higher. The level (+2/0) takes more than one electron at once (negative U), and there the charge +1 lies 0.16 eV higher.", "At a charge of 0, it has 4 In at 2.41 to 2.56 Å and 2 O at 2.81 to 2.93 Å, where O had 4 In at 2.14 to 2.23 Å and 2 O at 2.83 to 2.96 Å, and lies 0.3 Å off the site. At a charge of +2, it has 1 O at 1.86 Å, where O had 4 In at 2.14 to 2.23 Å (of which 4 In are now 2.44 to 3.24 Å away), and lies 0.9 Å off the site. At a charge of +4, it has 2 O at 1.78 Å, where O had 4 In at 2.14 to 2.23 Å (of which 4 In are now 2.65 to 3.78 Å away), and lies 1.8 Å off the site, and one In atom has moved 1.6 Å away from the defect's site. At a charge of +6, it has 3 O at 1.73 Å, where O had 4 In at 2.14 to 2.23 Å (of which 4 In are now 2.79 to 3.78 Å away), and lies 2.0 Å off the site, and one In atom has moved 1.8 Å away from the defect's site.", "At a charge of 0 the defect can capture a hole from the valence-band top, which frees 1.49 eV. The atoms then move, by 3.4 amu^½ Å in mass-weighted distance, and give 0.70 eV to phonons, so the emission peaks at 0.79 eV. Of that relaxation, 0.23 eV is the correction for the cell's size, mostly for the ions' polarisation beyond it. The motion and its forces are only those within the cell. The two states' parabolas cross 0.23 eV up, which is the classical barrier to capture without light. Any error in HSE06's gap passes into these energies. This capture is at the level (+1/0), 1.49 eV above the valence-band top and 1.11 eV below the conduction-band bottom. That isn't among the levels above, since the state at a charge of +1 misses being stable by 0.16 eV where it comes nearest. In that state, with one unpaired electron and 70% of the atoms' spin on one O and one Se, it has 4 In at 2.42 to 2.82 Å and 2 O at 2.42 to 2.91 Å, where O had 4 In at 2.14 to 2.23 Å and 1 O at 2.83 Å, and lies 0.6 Å off the site. With the atoms held, the captured hole's level lies near its band as the supercell's own run has that, which needn't be at the edge from which these energies count. So it may be mixed with that band's states, which would weaken the forces, and the phonons' energy, the Huang–Rhys factor and any emission's width aren't settled. The hole is taken from its band's edge, though by this method it first traps itself in this crystal, by 0.34 eV, which would lower the zero-phonon line by as much. In our tests of an earlier version of this method in GaN, emission peaks were 0.15 to 0.9 eV too low, or 4 to 26% of its gap.", "At a charge of +6 the correction for the cell's size is 5.9 eV. It takes the charge as a point, and hasn't been tested here at so high a charge, so what rests on that state is less sure than usual.", "With the Fermi level at the valence-band top, the formation energy is −0.66 eV at a charge of +3. By these runs that charge is never stable.", "O₂ is taken as no richer than at 1000 K and 1 bar, and all else is at 0 K. With the Fermi level less than 0.76 eV above the valence-band top its energy is below zero, so it would form until it had pushed the Fermi level back.", "The size correction reaches 5.9 eV in the first supercell, so the energy at a charge of +6, +5 and +4 is less sure. The level (+6/+4) lies inside r²SCAN's own valence band, and would leave the gap if it moved with that edge to HSE06's. By this method, the last hole at a charge of +6 is bound hardly more deeply, if at all, than one that traps itself in the perfect crystal, which gains 0.34 eV with its self-interaction avoided. So it may belong or pass to the host, and that charge may not be stable. HSE06 often makes so wide a gap too narrow, by a few tenths of an eV or, in the widest, by over 2 eV, so levels may lie further from one edge or both than is given, and one just inside the true gap may be missed. The edges' error also passes into the formation energies of charged states, and of those with a shallow or localised carrier.", "The chemical potentials rest on energies at 0 K in r²SCAN, by our DFT code, of the elements, the host and any competing phases, each relaxed within its symmetry and searched for lower magnetic states in small cells. Those phases were picked from lists of known and predicted crystals by earlier calculations and learned potentials' estimates, so one may have been missed. Unmeasured cells that seem to be only the host with a little of the guest weren't counted.", "The formation energy depends only on the difference between the two chemical potentials, and other pairs may give the same."], "on HSE06": ["Our DFT code then relaxed the perfect cell and eight of the defect's structures in HSE06, on the same lattice. The perfect cell's atoms hardly moved. The valence-band top and the gap of 2.61 eV are HSE06's by our DFT code for the crystal's own cell, whose atoms were relaxed likewise, but on a k-mesh and with its symmetry kept. That hardly changed the gap.", "At each structure's end our DFT code searched for a lower electronic state, with the net spin free. The atoms were held in that search, so it can miss a state that is lower only once they have moved. For the states that count it found none more than 0.03 eV lower.", "With r²SCAN, VASP also relaxed the states that are stable or nearly so in a larger supercell, of 160 atoms whose images lie 14.4 Å apart, and corrected them likewise. That changed their energies by +0.22 eV at +6, +0.01 eV at +5, +0.04 eV at +4, +0.09 eV at +3, +0.06 eV at +2, −0.01 eV at +1 and −0.07 eV at 0. HSE06 wasn't run in that cell, and its energies at those charges are given the same changes. Any other charge takes the change of the nearest one that was repeated without a trapped carrier. Where its own hole is spread and not trapped, that state takes the change of the one without it.", "As the Fermi level rises through the gap, the defect's charge goes from +6 to +4, then +2, then 0. (+6/+4) lies 0.60 eV above the valence-band top and 2.00 eV below the conduction-band bottom. It takes more than one electron at once (negative U), and there the charge +5 lies 0.44 eV higher. (+4/+2) lies 1.13 eV above the valence-band top and 1.48 eV below the conduction-band bottom. It takes more than one electron at once (negative U), and there the charge +3 lies 1.18 eV higher. (+2/0) lies 1.68 eV above the valence-band top and 0.93 eV below the conduction-band bottom. It takes more than one electron at once (negative U), and there the charge +1 lies 0.32 eV higher. No negative state was found to be stable in the gap.", "Counting from the valence-band top, the study from r²SCAN's energies, in the same gap, has (+6/+4) at 0.44 eV; (+4/+2) at 1.09 eV; (+2/0) at 1.65 eV.", "At a charge of 0, it has 4 In at 2.41 to 2.56 Å and 2 O at 2.82 to 2.93 Å, where O had 4 In at 2.14 to 2.23 Å and 2 O at 2.83 to 2.96 Å, and lies 0.3 Å off the site. At a charge of +2, it has 1 O at 1.80 Å, where O had 4 In at 2.14 to 2.23 Å (of which 4 In are now 2.43 to 3.28 Å away), and lies 1.0 Å off the site. At a charge of +4, it has 2 O at 1.75 Å, where O had 4 In at 2.14 to 2.23 Å (of which 4 In are now 2.64 to 3.82 Å away), and lies 1.8 Å off the site, and one In atom has moved 1.6 Å away from the defect's site. At a charge of +6, it has 3 O at 1.70 Å, where O had 4 In at 2.14 to 2.23 Å (of which 4 In are now 2.77 to 3.82 Å away), and lies 2.0 Å off the site, and one In atom has moved 1.8 Å away from the defect's site.", "The defect's own relaxation in HSE06 gained 0.08 eV at +6, 0.06 eV at +5, 0.06 eV at +4, 0.08 eV at +3, 0.05 eV at +2, 0.04 eV at +1 and 0.02 eV at 0.", "The following capture's numbers are only for information, and aren't settled, since one of its two states isn't counted as stable. At a charge of 0 the defect can capture a hole from the valence-band top, which frees 1.35 eV. The atoms then move, by 3.8 amu^½ Å in mass-weighted distance, and give 0.89 eV to phonons, so the emission peaks at 0.47 eV. Of that relaxation, 0.26 eV is the correction for the cell's size, mostly for the ions' polarisation beyond it. The motion and its forces are only those within the cell. By the forces that set off that motion, the phonons' mean energy is 40 meV, and so the Huang–Rhys factor is 22. That makes the band 0.44 eV wide at half its height in the cold, and 0.55 eV at 300 K. The two states' parabolas cross 0.06 eV up, which is the classical barrier to capture without light. Any error in HSE06's gap passes into these energies. This capture is at the level (+1/0), 1.35 eV above the valence-band top and 1.25 eV below the conduction-band bottom. That isn't among the levels above, since the state at a charge of +1 misses being stable by 0.32 eV where it comes nearest. In that state, with one unpaired electron and 71% of the atoms' spin on one Se and one O, it has 1 O at 2.37 Å and 4 In at 2.42 to 2.86 Å, where O had 4 In at 2.14 to 2.23 Å, and lies 0.6 Å off the site.", "At a charge of +6 the correction for the cell's size is 4.6 eV. It takes the charge as a point, and hasn't been tested here at so high a charge, so what rests on that state is less sure than usual.", "In the study in r²SCAN, the last hole at a charge of +6 is bound hardly more deeply, if at all, than one that traps itself in the perfect crystal, which gains 0.34 eV with its self-interaction avoided. So it may belong or pass to the host, and that charge may not be stable. HSE06 often makes so wide a gap too narrow, by a few tenths of an eV or, in the widest, by over 2 eV, so levels may lie further from one edge or both than is given, and one just inside the true gap may be missed."], "on DD-RSH-CAM": ["Our DFT code then relaxed the perfect cell and eight of the defect's structures in DD-RSH-CAM, on the same lattice. The perfect cell's atoms moved by up to 0.01 Å, which gained 0.03 eV, and the defect's structures were given the same moves beforehand. The valence-band top and the gap of 3.68 eV are DD-RSH-CAM's by our DFT code for the crystal's own cell, whose atoms were relaxed likewise, but on a k-mesh and with its symmetry kept. That hardly changed the gap. DD-RSH-CAM's share of exact exchange falls from 100% at short range to 23% at long range, which is the inverse of the crystal's electronic permittivity, and is half way between at 0.3 Å.", "At each structure's end our DFT code searched for a lower electronic state, with the net spin free. The atoms were held in that search, so it can miss a state that is lower only once they have moved. For the states that count it found none more than 0.03 eV lower.", "With r²SCAN, VASP also relaxed the states that are stable or nearly so in a larger supercell, of 160 atoms whose images lie 14.4 Å apart, and corrected them likewise. That changed their energies by +0.22 eV at +6, +0.01 eV at +5, +0.04 eV at +4, +0.09 eV at +3, +0.06 eV at +2, −0.01 eV at +1 and −0.07 eV at 0. DD-RSH-CAM wasn't run in that cell, and its energies at those charges are given the same changes. Any other charge takes the change of the nearest one that was repeated without a trapped carrier. Where its own hole is spread and not trapped, that state takes the change of the one without it.", "As the Fermi level rises through the gap, the defect's charge goes from +6 to +4, then +2, then 0. (+6/+4) lies 1.51 eV above the valence-band top and 2.17 eV below the conduction-band bottom. It takes more than one electron at once (negative U), and there the charge +5 lies 0.59 eV higher. (+4/+2) lies 1.92 eV above the valence-band top and 1.75 eV below the conduction-band bottom. It takes more than one electron at once (negative U), and there the charge +3 lies 1.21 eV higher. (+2/0) lies 2.49 eV above the valence-band top and 1.18 eV below the conduction-band bottom. It takes more than one electron at once (negative U), and there the charge +1 lies 0.36 eV higher. No negative state was found to be stable in the gap.", "Counting from the valence-band top, the study from r²SCAN's energies, in HSE06's gap of 2.6 eV, has (+6/+4) at 0.44 eV; (+4/+2) at 1.09 eV; (+2/0) at 1.65 eV. That puts (+6/+4) 2.16 eV, (+4/+2) 1.51 eV and (+2/0) 0.95 eV below HSE06's conduction-band bottom.", "At a charge of 0, it has 4 In at 2.41 to 2.57 Å and 2 O at 2.84 to 2.94 Å, where O had 4 In at 2.14 to 2.22 Å and 2 O at 2.82 to 2.97 Å, and lies 0.3 Å off the site. At a charge of +2, it has 1 O at 1.78 Å, where O had 4 In at 2.14 to 2.22 Å (of which 4 In are now 2.45 to 3.31 Å away), and lies 1.0 Å off the site. At a charge of +4, it has 2 O at 1.73 Å, where O had 4 In at 2.14 to 2.22 Å (of which 4 In are now 2.63 to 3.85 Å away), and lies 1.9 Å off the site, and one In atom has moved 1.5 Å away from the defect's site. At a charge of +6, it has 3 O at 1.68 Å, where O had 4 In at 2.14 to 2.22 Å (of which 4 In are now 2.78 to 3.88 Å away), and lies 2.0 Å off the site, and one In atom has moved 1.7 Å away from the defect's site.", "The defect's own relaxation in DD-RSH-CAM gained 0.29 eV at +6, 0.20 eV at +5, 0.18 eV at +4, 0.22 eV at +3, 0.13 eV at +2, 0.06 eV at +1 and 0.05 eV at 0.", "The following capture's numbers are only for information, and aren't settled, since one of its two states isn't counted as stable. At a charge of 0 the defect can capture a hole from the valence-band top, which frees 2.13 eV. The atoms then move, by 4.3 amu^½ Å in mass-weighted distance, and give 1.06 eV to phonons, so the emission peaks at 1.07 eV. Of that relaxation, 0.27 eV is the correction for the cell's size, mostly for the ions' polarisation beyond it. The motion and its forces are only those within the cell. By the forces that set off that motion, the phonons' mean energy is 40 meV, and so the Huang–Rhys factor is 27. That makes the band 0.49 eV wide at half its height in the cold, and 0.60 eV at 300 K. The two states' parabolas cross 0.27 eV up, which is the classical barrier to capture without light. Any error in DD-RSH-CAM's gap passes into these energies. This capture is at the level (+1/0), 2.13 eV above the valence-band top and 1.55 eV below the conduction-band bottom. That isn't among the levels above, since the state at a charge of +1 misses being stable by 0.36 eV where it comes nearest. In that state, with one unpaired electron and 76% of the atoms' spin on one O and one Se, it has 1 O at 2.36 Å and 3 In at 2.41 to 2.56 Å, where O had 4 In at 2.14 to 2.22 Å (of which 1 In is now 2.89 Å away), and lies 0.6 Å off the site.", "At a charge of +6 the correction for the cell's size is 4.7 eV. It takes the charge as a point, and hasn't been tested here at so high a charge, so what rests on that state is less sure than usual.", "In the study in r²SCAN, the last hole at a charge of +6 is bound hardly more deeply, if at all, than one that traps itself in the perfect crystal, which gains 0.34 eV with its self-interaction avoided. So it may belong or pass to the host, and that charge may not be stable. In our tests on oxides of Zn, Cd or main-group metals, DD-RSH-CAM's gap was usually wider than the measured one, in nine of them by 0.7 eV on average. So this gap may be too wide, and levels may lie nearer one edge or both than is given."]}, "run_times": ["HSE06 single point, with a search for lower states, in our DFT code, 2 runs (80 atoms): 14 to 19 s each on one H100.", "HSE06 relaxation, with a search for lower states, in our DFT code, 4 runs (80 atoms): 13 to 31 s each on one H200.", "HSE06 band edges of the host in our DFT code (40 atoms): 54 s on 16 vCPUs (AMD EPYC).", "HSE06 relaxation of the host's own cell in our DFT code (40 atoms): 105 s on 8 vCPUs (AMD EPYC).", "HSE06 band edges of the host in our DFT code (40 atoms): 225 s on 8 vCPUs (Intel Xeon).", "HSE06 relaxation, with a search for lower states, in our DFT code, 5 runs (80 atoms): 19 to 26 s each on one H100.", "DD-RSH-CAM single point, with a search for lower states, in our DFT code (80 atoms): 454 s on 8 vCPUs (AMD EPYC).", "DD-RSH-CAM relaxation, with a search for lower states, in our DFT code (80 atoms): 398 s on 8 vCPUs (AMD EPYC).", "DD-RSH-CAM band edges of the host in our DFT code (40 atoms): 102 s on 16 vCPUs (AMD EPYC).", "DD-RSH-CAM relaxation of the host's own cell in our DFT code (40 atoms): 226 s on 8 vCPUs (Intel Xeon).", "DD-RSH-CAM band edges of the host in our DFT code (40 atoms): 318 s on 8 vCPUs (AMD EPYC).", "DD-RSH-CAM relaxation, with a search for lower states, in our DFT code, 8 runs (80 atoms): 27 to 48 s each on one H100.", "DD-RSH-CAM single point, with a search for lower states, in our DFT code (80 atoms): 27 s on one H100.", "HSE06 single point of a reference in our DFT code, 2 runs (2 to 3 atoms): 10 to 26 s each on 8 vCPUs (AMD EPYC).", "r²SCAN single point, with a search for lower states, in our DFT code, 5 runs (80 atoms): 42 to 78 s each on 8 vCPUs (AMD EPYC).", "r²SCAN single point of a reference in our DFT code, 2 runs (2 to 3 atoms): 4 to 9 s each on 8 vCPUs (AMD EPYC).", "G₀W₀ of the host in our DFT code (40 atoms): 22 s on 16 vCPUs (AMD EPYC).", "G₀W₀ of a doped supercell in our DFT code, 2 runs (80 atoms): 275 to 301 s each on 16 vCPUs (AMD EPYC)."]}